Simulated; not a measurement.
{"formula": "NH4NiPO4·H2O", "space_group": "Pmn2_1", "property": "piezoelectric response", "method": {"name": "r²SCAN+U+rVV10 (U = 2.4 eV on Ni), from the Berry phases and stresses of strained cells, the Born charges and the vibrations at Γ, at 0 K", "program": "dft", "known_error": "In our tests of r²SCAN on three crystals like wurtzite, d₃₃ was 2 to 20% from the measured one, and a soft crystal's coefficients, or those whose electrons' and atoms' parts largely cancel, can be much further off; none of those tests was on a magnet."}, "notes": ["The coefficients are the independent ones of one domain, in Voigt's notation, with x along a and y in the plane of a and b. e is for a held strain, and d for a free crystal. Both change sign in the inverted crystal.", "The remaining notes are on the crystal's structure and ground state.", "In our tests on oxides of divalent Mn or Ni, the gap in r²SCAN with a U was mostly too narrow, by up to 1.8 eV.", "r²SCAN+U+rVV10 can choose the wrong magnetic order, or give one to a crystal that really has none."], "values": {"largest_longitudinal_e_C_per_m2": null, "largest_longitudinal_d_pC_per_N": null, "largest_shear_d_pC_per_N": null, "size_of_hydrostatic_d_pC_per_N": null, "largest_longitudinal_g_mV_m_per_N": null, "largest_thickness_coupling_k2_percent": null, "largest_shear_thickness_coupling_k2_percent": null, "largest_clamped_film_e31f_C_per_m2": null, "largest_harvesting_figure_GPa": null, "e_C_per_m2": null, "d_pC_per_N": null}, "structure": {"cell": {"a": 5.536, "b": 8.746, "c": 4.696}, "sites": [["N", "2a", 0, 0.0282, 0], ["H", "2a", 0, 0.9563, 0.1771], ["H", "2a", 0, 0.9626, 0.8138], ["H", "4b", 0.1402, 0.3115, 0.5565], ["H", "4b", 0.1532, 0.0946, 0.0053], ["Ni", "2a", 0, 0.4803, 0.1411], ["P", "2a", 0, 0.6911, 0.5668], ["O", "2a", 0, 0.2971, 0.4328], ["O", "2a", 0, 0.6671, 0.8869], ["O", "2a", 0, 0.8637, 0.5033], ["O", "4b", 0.2218, 0.6139, 0.4192]], "relaxed_in": "r²SCAN+U+rVV10 (U = 2.4 eV on Ni)", "starting_structure": "a calculated one from the Materials Project"}, "ground_state": {"method": "r²SCAN+U+rVV10", "program": "dft", "energy_above_hull_meV_per_atom": 0, "magnetic_order": "antiferromagnetic"}, "notes_on_the_results": {"notes": ["No reliable coefficients were found. With the atoms free, the lowest eigenvalue of the elastic constants, which counts a shear's constant twice, is −172.3 GPa, and still −38.0 GPa with the vibrations and strains stiffened by their likely error, so in this method the structure is mechanically unstable. The lowest eigenvalue belongs to the strain ε₅, with x along a and y in the plane of a and b. What the strained cells gave in r²SCAN+U+rVV10 follows. Those numbers are for a cell that is held in this shape, and don't count as results. Elastic constants, with the atoms free and no field: C₁₁ = 140, C₁₂ = 42.6, C₁₃ = 40.1, C₂₂ = 83.7, C₂₃ = 33.3, C₃₃ = 120, C₄₄ = 26.4, C₅₅ = −86.2 and C₆₆ = 16.7 GPa. Piezoelectric stress coefficients, with x along a and y in the plane of a and b: e₁₅ = 3.43, e₂₄ = 0.03, e₃₁ = −0.16, e₃₂ = 0.06 and e₃₃ = −0.18 C/m²."]}, "run_times": {"this_property": ["r²SCAN+U+rVV10 finite-difference Γ-point phonons with their ground state (56 atoms, 24 k-points, spin-polarised): 24 min on 16 vCPUs (AMD EPYC).", "r²SCAN+U+rVV10 single point with Berry-phase polarisation, 94 runs (56 atoms, spin-polarised): from 18 s to 55 s (both of those: 45 k-points) on 16 vCPUs (AMD EPYC), summing to 63 min.", "HSE06 single point (56 atoms, 9 k-points, spin-polarised): 46 s on 16 vCPUs (AMD EPYC).", "HSE06 DFPT permittivity and Born charges with their ground state (56 atoms, 9 k-points, further k-points of its own for the field's response, spin-polarised): 4.2 min on 32 vCPUs (AMD EPYC).", "Together these used 26 vCPU-hours."]}}